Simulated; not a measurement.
{"formula": "Cs3GaSn4", "space_group": "Pmmn", "property": "Bader charges", "method": {"name": "r²SCAN, with Bader's analysis of the density", "program": "our DFT code", "known_error": "In our tests on over 100 crystals, our DFT code's and VASP's mean charges of an element differed by 0.01 e in the median, and by about 0.3 e at most, in perchlorates, where our DFT code's match a calculation with all the electrons."}, "notes": ["A Bader charge is not an oxidation state: in a salt it's usually smaller, and in an alloy it also counts how the atoms share the space.", "Our own script averages the atoms' charges, and gives any maximum of the density on a bond between two like atoms of a non-metal or metalloid to those atoms.", "Electrons between the atoms, as in an electride, count as an atom's unless the density has a maximum there.", "The values leave out spin–orbit coupling."], "values": {"mean_charges_e": {"Cs": 0.7, "Ga": -0.28, "Sn": -0.45}, "mean_basin_volumes_Å3": {"Cs": 43.6, "Ga": 28.0, "Sn": 45.8}}, "structure": {"origin_choice": 2, "cell": {"a": 7.674, "b": 14.317, "c": 6.22}, "sites": [["Cs", "2a", 0.25, 0.25, 0.0595], ["Cs", "4e", 0.25, 0.015, 0.6632], ["Ga", "2b", 0.25, 0.75, 0.8259], ["Sn", "4e", 0.25, 0.6239, 0.1573], ["Sn", "4f", 0.5511, 0.25, 0.5511]], "relaxed_in": "r²SCAN", "starting_structure": "a calculated one from the Alexandria database"}, "ground_state": {"method": "r²SCAN", "program": "our DFT code", "energy_above_hull_meV_per_atom": 30, "magnetic_order": "none"}, "run_times": {"this_property": ["Our DFT code, r²SCAN single point with Bader charges (16 atoms, 140 k-points): 21 s on 16 vCPUs (Intel Xeon)."]}}